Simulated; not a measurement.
{"formula": "CrRh3Se4", "space_group": "P-43m", "property": "Bader charges", "method": {"name": "r²SCAN, with Bader's analysis of the density", "program": "our DFT code", "known_error": "In our tests on over 100 crystals, our DFT code's and VASP's mean charges of an element differed by 0.01 e in the median, and by about 0.3 e at most, in perchlorates, where our DFT code's match a calculation with all the electrons."}, "notes": ["A Bader charge is not an oxidation state: in a salt it's usually smaller, and in an alloy it also counts how the atoms share the space.", "Our own script averages the atoms' charges, and gives any maximum of the density on a bond between two like atoms of a non-metal or metalloid to those atoms.", "Electrons between the atoms, as in an electride, count as an atom's unless the density has a maximum there.", "The remaining notes are on the crystal's structure and ground state.", "Without a U, r²SCAN can turn an insulating sulfide or selenide with moments into a metal, as r²SCAN did GaV₄S₈ in our tests, though most such metals had no gap in HSE06 either.", "r²SCAN can give a metal moments that are too large, or that the real one lacks, and can choose the wrong order."], "caution": "The crystal's structure or ground state is in some doubt; see the notes after the results.", "structure": {"cell": {"a": 5.592}, "sites": [["Cr", "1a", 0, 0, 0], ["Rh", "3d", 0.5, 0, 0], ["Se", "4e", 0.2457, 0.2457, 0.2457]], "relaxed_in": "r²SCAN", "starting_structure": "a calculated one from the Alexandria database"}, "values": {"mean_charges_e": {"Cr": 1.0, "Rh": 0.06, "Se": -0.29}, "mean_basin_volumes_Å3": {"Cr": 10.5, "Rh": 20.1, "Se": 26.0}}, "ground_state": {"method": "r²SCAN", "program": "our DFT code", "energy_above_hull_meV_per_atom": 199, "magnetic_order": "antiferromagnetic", "kind_of_order_is_decided_in_this_method": false}, "notes_on_the_results": {"notes": ["The remaining notes are on the crystal's structure and ground state.", "The magnetic order is undecided, since the lowest states are too close to rank with confidence."]}, "run_times": {"this_property": ["Our DFT code, r²SCAN single point with Bader charges (16 atoms, 432 k-points, spin-polarised): 1.9 min on 16 vCPUs (AMD EPYC)."]}}